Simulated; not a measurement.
{"formula": "Na2NbF7", "space_group": "C2/c", "property": "band gap", "method": {"name": "HSE06, without phonons or spin–orbit coupling, but for the values that name the coupling", "program": "dft", "known_error": "We have no test on such crystals, and in our tests on other compounds of early transition metals HSE06 was usually wider than the measured gap, mostly an edge of absorption, by 0.4 to 1.0 eV."}, "notes": ["HSE06's band edges were sought on its k-mesh, at points where the ground state's bands lie at or near their edges, and where its own levels pointed to a narrower gap. So a place that symmetry doesn't fix is usually taken from those bands, and is only rough.", "Coordinates of k are in the reciprocal axes of the conventional cell."], "values": {"band_gap_eV": 6.97, "gap_type": "indirect, but nearly direct", "valence_top_at": "near k = (0, 0.5, 0)", "conduction_bottom_at": "zone-boundary point k = (0.5, 0.5, −0.5)", "least_direct_gap_eV": 6.98, "least_direct_gap_at": "near k = (0, 0.53, 0)", "band_gap_with_spin_orbit_eV": 6.97}, "structure": {"cell": {"a": 12.255, "b": 6.227, "c": 8.457, "beta": 126.19}, "sites": [["Na", "8f", 0.1863, 0.0806, 0.2866], ["Nb", "4e", 0, 0.6207, 0.25], ["F", "4e", 0, 0.9432, 0.25], ["F", "8f", 0.0801, 0.3182, 0.0229], ["F", "8f", 0.1215, 0.3751, 0.3833], ["F", "8f", 0.1633, 0.2974, 0.7721]], "relaxed_in": "r²SCAN", "starting_structure": "a calculated one from the Alexandria database"}, "ground_state": {"method": "r²SCAN", "program": "dft", "energy_above_hull_meV_per_atom": 4, "band_gap_eV": 5.45, "magnetic_order": "none"}, "notes_on_the_results": {"notes": ["Spin–orbit coupling doesn't change the gap in r²SCAN on this structure, and so is taken not to change HSE06's."]}, "run_times": {"this_property": ["HSE06 single point with band energies (20 atoms, 3×3×3 k-mesh, bands at 7 k-points): 19 s on 16 vCPUs (AMD EPYC).", "r²SCAN+SOC single point with band energies (20 atoms, 36 k-points, with a search for the band edges over many further k-points): 15 s on 16 vCPUs (AMD EPYC).", "Together these used 9.1 vCPU-minutes.", "Of these, the runs added for a study of the band edges with spin–orbit coupling (methods run: r²SCAN+SOC) used 4.0 vCPU-minutes.", "A calculation may also rest on runs that weren't added for it."]}}